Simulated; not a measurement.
{"material": "CoSi₂ on O-terminated diamond(111)", "family": "contacts to diamond", "design": {"semiconductor": "diamond", "face": "(111)", "contact": "CoSi2", "termination": "O"}, "name": "CoSi₂ on O-terminated diamond(111)", "semiconductor": "diamond", "semiconductor_face": "(111)", "contact": "CoSi2", "contact_structure": "fluorite type", "contact_space_group": "Fm-3m", "spin": "none, so any magnetic order is left out", "terminating_element": "O", "segregated_element": null, "method": "Periodic cells of alternating semiconductor and contact, each with two interfaces and its own orientation of the contact, which takes the strain. The learned potential PET-MAD chose each cell's endings and arrangement. Our DFT code then relaxed all but the semiconductor's middle in r²SCAN (PAW, 480 eV). A barrier joins r²SCAN's Fermi level to the bulk's HSE06 band edges through the electrostatic potential in that middle, with spin–orbit coupling in the valence edge. It and the interface energy are means of the cell's two interfaces. The interface energy is against the bulk semiconductor and the strained contact, whose strain energy is the learned potential's, at the chemical potentials given, which are in the middle of any range that is left free, and against the pure element for any added atoms. That with no reservoir has each cell at the potentials that favour it least, of those that the two crystals allow. A relaxation has settled once its forces are under 0.12 eV/Å and the next step promises under 0.03 eV, or once they are under 0.35 eV/Å and two steps have gained under 0.03 eV.", "check_against_measurements": {"summary": "This method failed its comparison with measurements on such contacts. Against published hole barriers of 38 contacts on bare or terminated diamond, it was 0.62 eV off (root mean square), and 0.31 eV too high on average. The difference between two contacts or terminations was 0.66 eV off, which ties with the 0.67 eV of predicting none. Compounds and interface energies are unchecked. That comparison came before terminated faces were made to keep their order, and a rerun of most of those cases was no better. The calculated gap is 5.30 eV, against a measured 5.47 (as quoted by Baumann and Nemanich, Journal of Applied Physics 83, 2072, 1998). So these values are this method's, and aren't known to be a real contact's.", "properties": {}}, "notes": ["the interface energy includes the added atoms' binding, against their own gas or crystal, so it can be negative", "every interface is clean and at 0 K; the search lets the outer 3 to 4 Å of each crystal mix, which for a reactive metal can take up most or all of the contact, as that may be only 11 Å thick", "the search is short and can miss the lowest arrangement, and the barriers have no image lowering or band bending", "the k-mesh is shifted to leave out the zone's centre, so states at a band's very edge aren't sampled; a negative barrier means that the Fermi level lies in the band, and its size is rough", "VASP supplied the band edges' small steps from the k-mesh to the true extrema, and the spin–orbit shift", "each face has one terminating atom for each of its outer atoms, and the search favoured arrangements that keep that layer on it under the contact"], "electron_barrier_eV": 2.55, "hole_barrier_eV": 2.75, "hse06_band_gap_eV": 5.3, "interface_energy_J_per_m2": -5.11, "interface_energy_with_no_reservoir_J_per_m2": -4.72, "values_are": "means over the cells", "cells_without_a_result": 0, "barrier_standard_error_eV": 0.3, "barrier_standard_error_is": "from the 0.52 eV by which such a contact's cells usually scatter", "chemical_potentials_against_the_elements_eV": {"C": 0.0, "Co": -0.62, "Si": -0.31}, "cells": [{"contact_face": "(111)", "contact_strains_percent": [2.3, 2.3], "area_angstrom2": 38.4, "formula": "C140Co12O14Si30", "electron_barrier_eV": 2.63, "hole_barrier_eV": 2.66, "interface_energy_J_per_m2": -5.14, "k_mesh": [6, 6, 1], "largest_force_eV_per_angstrom": 0.228, "relaxation_settled": true, "thickest_mixed_layer_angstrom": 0.0, "contact_atoms": 42, "contact_atoms_over_3.6_angstrom_from_the_semiconductors": 36, "structure_from_the_learned_potential": {"lattice_angstrom": [[-1.259, 6.541, 0.0], [-5.035, -4.361, 0.0], [-1.675, -2.379, 37.353]], "species": ["Si", "Si", "Si", "Co", "Co", "Co", "Si", "Si", "Si", "Si", "Si", "Si", "O", "O", "O", "O", "O", "O", "O", "C", "C", "C", "C", "C", "C", "C", "C", "C", "C", "C", "C", "C", "C", "C", "C", "C", "C", "C", "C", "C", "C", "C", "C", "C", "C", "C", "C", "C", "C", "C", "C", "C", "C", "C", "C", "C", "C", "C", "C", "C", "C", "C", "C", "C", "C", "C", "C", "C", "C", "C", "C", "C", "C", "C", "C", "C", "C", "C", "C", "C", "C", "C", "C", "C", "C", "C", "C", "C", "C", "C", "C", "C", "C", "C", "C", "C", "C", "C", "C", "C", "C", "C", "C", "C", "C", "C", "C", "C", "C", "C", "C", "C", "C", "C", "C", "C", "C", "C", "C", "C", "C", "C", "C", "C", "C", "C", "C", "C", "C", "C", "C", "C", "C", "C", "C", "C", "C", "C", "C", "C", "C", "C", "C", "C", "C", "C", "C", "C", "C", "C", "C", "C", "C", "C", "C", "C", "C", "C", "C", "O", "O", "O", "O", "O", "O", "O", "Si", "Si", "Si", "Si", "Si", "Si", "Co", "Co", "Co", "Si", "Si", "Si", "Si", "Si", "Si", "Co", "Co", "Co", "Si", "Si", "Si", "Si", "Si", "Si", "Co", "Co", "Co", "Si", "Si", "Si"], "cartesian_positions_angstrom": [[-1.732, 1.916, -15.936], [-2.963, -1.702, -15.923], [-5.512, 1.202, -15.931], [-2.147, 4.098, -15.017], [-4.675, -3.192, -15.0], [-3.411, 0.507, -14.972], [-5.047, -1.004, -14.71], [-3.832, 2.69, -14.635], [-1.325, -0.279, -14.603], [-1.434, 3.753, -12.847], [-4.826, -3.017, -12.816], [-3.652, 0.695, -12.784], [-1.213, 2.209, -12.032], [-5.061, 0.016, -11.962], [-3.773, 2.131, -11.958], [-3.754, -2.171, -11.933], [-1.27, 6.534, -11.929], [-2.509, -0.04, -11.915], [-2.553, 4.366, -11.894], [-3.774, -2.183, -10.529], [-3.779, 2.161, -10.536], [-0.001, -0.002, -10.523], [-1.261, 2.179, -10.518], [-2.525, -0.012, -10.518], [-2.521, 4.353, -10.507], [-5.051, 0.003, -10.487], [-1.263, 0.717, -10.021], [-5.034, 2.902, -10.015], [-5.04, -1.458, -10.016], [-2.526, 2.897, -10.016], [-1.27, 5.089, -9.996], [-3.781, 0.718, -9.997], [-2.517, -1.462, -10.004], [-5.038, 2.901, -8.471], [-1.257, 0.73, -8.472], [-5.039, -1.455, -8.471], [-3.78, 0.715, -8.461], [-2.517, 2.895, -8.466], [-1.26, 5.089, -8.46], [-2.522, -1.461, -8.468], [-5.036, -2.906, -7.95], [-3.778, -0.737, -7.948], [-3.778, 3.626, -7.958], [-1.261, 3.63, -7.957], [-5.035, 1.447, -7.949], [-1.263, -0.729, -7.958], [-2.519, 1.446, -7.954], [-3.78, -0.731, -6.411], [-5.036, 1.449, -6.412], [-5.035, -2.909, -6.41], [-3.772, 3.629, -6.417], [-1.263, 3.633, -6.417], [-1.254, -0.723, -6.417], [-2.516, 1.452, -6.414], [-5.038, -0.005, -5.902], [-2.519, 4.363, -5.902], [-6.29, 2.18, -5.898], [-3.773, -2.186, -5.907], [-1.258, 2.18, -5.903], [-3.777, 2.176, -5.902], [-2.518, -0.004, -5.905], [-0.0, -0.001, -4.358], [-3.774, -2.181, -4.366], [-5.038, -0.002, -4.36], [-3.774, 2.18, -4.361], [-1.259, 2.181, -4.361], [-2.518, 4.361, -4.358], [-2.519, -0.004, -4.362], [-5.033, -1.457, -3.851], [-1.259, 5.087, -3.85], [-3.778, 0.724, -3.851], [-5.035, 2.907, -3.852], [-1.26, 0.726, -3.853], [-2.516, 2.908, -3.849], [-2.518, -1.456, -3.848], [-5.036, -1.454, -2.313], [-1.259, 5.088, -2.313], [-3.777, 0.727, -2.313], [-5.036, 2.907, -2.313], [-1.259, 0.727, -2.313], [-2.518, 2.907, -2.313], [-2.518, -1.454, -2.313], [-3.777, -0.727, -1.799], [-5.036, 1.454, -1.799], [-2.518, 1.454, -1.799], [-3.777, 3.634, -1.799], [-5.036, -2.907, -1.799], [-1.259, 3.634, -1.799], [-1.259, -0.727, -1.799], [-3.777, -0.727, -0.257], [-5.036, 1.454, -0.257], [-2.518, 1.454, -0.257], [-3.777, 3.634, -0.257], [-5.036, -2.907, -0.257], [-1.259, 3.634, -0.257], [-1.259, -0.727, -0.257], [-2.518, 0.0, 0.257], [-3.777, 2.18, 0.257], [-1.259, 2.18, 0.257], [-2.518, 4.361, 0.257], [-3.777, -2.18, 0.257], [-5.036, 0.0, 0.257], [-1.259, 6.541, 0.257], [-2.518, 0.0, 1.799], [-3.777, 2.18, 1.799], [-1.259, 2.18, 1.799], [-2.518, 4.361, 1.799], [-3.777, -2.18, 1.799], [-5.036, 0.0, 1.799], [-1.259, 6.541, 1.799], [-1.259, 0.727, 2.313], [-2.518, 2.907, 2.313], [-5.036, -1.454, 2.313], [-1.259, 5.088, 2.313], [-2.518, -1.454, 2.313], [-3.777, 0.727, 2.313], [-5.036, 2.907, 2.313], [-1.261, 0.727, 3.849], [-2.516, 2.911, 3.851], [-5.034, -1.451, 3.852], [-1.258, 5.088, 3.849], [-2.518, -1.452, 3.85], [-3.779, 0.725, 3.851], [-5.034, 2.905, 3.852], [-2.519, 1.455, 4.363], [-5.036, -2.907, 4.363], [-5.038, 1.452, 4.371], [-1.257, -0.727, 4.365], [-3.775, 3.636, 4.363], [-3.774, -0.727, 4.367], [-1.257, 3.635, 4.364], [-2.523, 1.455, 5.906], [-5.041, -2.904, 5.909], [-5.036, 1.454, 5.912], [-3.781, 3.634, 5.902], [-1.256, -0.727, 5.911], [-1.261, 3.631, 5.906], [-3.776, -0.73, 5.908], [-3.777, -2.181, 6.419], [-5.033, -4.358, 6.424], [-3.78, 2.184, 6.418], [-5.037, -0.003, 6.421], [-1.27, 2.176, 6.426], [-2.519, 4.356, 6.427], [-2.514, 0.003, 6.418], [-3.776, -2.17, 7.952], [-3.777, 2.179, 7.954], [-5.044, 0.0, 7.959], [-6.295, 2.178, 7.97], [-2.519, 4.354, 7.969], [-1.266, 2.177, 7.974], [-2.525, -0.001, 7.968], [-5.036, 2.921, 8.44], [-5.04, -1.454, 8.457], [-3.787, 0.723, 8.477], [-1.257, 0.722, 8.471], [-2.516, -1.454, 8.476], [-1.264, 5.083, 8.485], [-2.527, 2.9, 8.496], [-5.054, -1.422, 9.843], [-3.795, 0.707, 9.876], [-1.237, 5.081, 9.887], [-2.53, -1.45, 9.882], [-2.549, 2.876, 9.918], [-5.033, 2.936, 9.917], [-1.214, 0.695, 9.984], [-3.737, 2.063, 10.744], [-1.25, -0.968, 10.773], [-5.022, -2.702, 10.792], [-3.425, -0.448, 12.55], [-2.107, 3.208, 12.584], [-5.913, 2.415, 12.658], [-3.784, 1.751, 12.926], [-2.584, 5.358, 12.954], [-5.079, -1.906, 12.971], [-4.237, 3.918, 13.883], [-5.476, 0.26, 13.875], [-1.726, 1.002, 13.886], [-2.566, 5.361, 15.419], [-5.078, -1.911, 15.426], [-3.812, 1.731, 15.415], [-4.241, 3.902, 16.114], [-1.721, 0.998, 16.114], [-5.496, 0.28, 16.1], [-5.918, 2.455, 16.89], [-3.4, -0.453, 16.884], [-2.137, 3.184, 16.884], [-4.238, 3.904, 18.421], [-1.719, 0.999, 18.422], [-5.496, 0.277, 18.415], [-5.921, 2.454, 19.207], [-3.401, -0.458, 19.188], [-2.137, 3.177, 19.189], [-2.563, 5.355, 19.886], [-5.079, -1.901, 19.889], [-3.813, 1.724, 19.878]]}, "structure_relaxed_in_r2scan": {"lattice_angstrom": [[-1.259, 6.541, 0.0], [-5.035, -4.361, 0.0], [-1.634, -2.424, 37.375]], "species": ["Si", "Si", "Si", "Co", "Co", "Co", "Si", "Si", "Si", "Si", "Si", "Si", "O", "O", "O", "O", "O", "O", "O", "C", "C", "C", "C", "C", "C", "C", "C", "C", "C", "C", "C", "C", "C", "C", "C", "C", "C", "C", "C", "C", "C", "C", "C", "C", "C", "C", "C", "C", "C", "C", "C", "C", "C", "C", "C", "C", "C", "C", "C", "C", "C", "C", "C", "C", "C", "C", "C", "C", "C", "C", "C", "C", "C", "C", "C", "C", "C", "C", "C", "C", "C", "C", "C", "C", "C", "C", "C", "C", "C", "C", "C", "C", "C", "C", "C", "C", "C", "C", "C", "C", "C", "C", "C", "C", "C", "C", "C", "C", "C", "C", "C", "C", "C", "C", "C", "C", "C", "C", "C", "C", "C", "C", "C", "C", "C", "C", "C", "C", "C", "C", "C", "C", "C", "C", "C", "C", "C", "C", "C", "C", "C", "C", "C", "C", "C", "C", "C", "C", "C", "C", "C", "C", "C", "C", "C", "C", "C", "C", "C", "O", "O", "O", "O", "O", "O", "O", "Si", "Si", "Si", "Si", "Si", "Si", "Co", "Co", "Co", "Si", "Si", "Si", "Si", "Si", "Si", "Co", "Co", "Co", "Si", "Si", "Si", "Si", "Si", "Si", "Co", "Co", "Co", "Si", "Si", "Si"], "cartesian_positions_angstrom": [[-1.699, 1.93, -15.939], [-2.968, -1.695, -15.92], [-5.487, 1.188, -15.93], [-2.138, 4.109, -15.054], [-4.651, -3.206, -15.008], [-3.384, 0.518, -14.978], [-5.016, -1.008, -14.68], [-3.8, 2.697, -14.669], [-1.303, -0.28, -14.655], [-1.466, 3.761, -12.91], [-4.83, -2.999, -12.854], [-3.65, 0.676, -12.825], [-1.217, 2.214, -12.043], [-5.063, 0.027, -11.967], [-3.758, 2.117, -11.962], [-3.751, -2.182, -11.93], [-1.266, 6.548, -11.938], [-2.513, -0.036, -11.91], [-2.551, 4.371, -11.891], [-3.774, -2.184, -10.544], [-3.778, 2.166, -10.555], [-0.004, 0.011, -10.544], [-1.258, 2.19, -10.549], [-2.525, -0.005, -10.528], [-2.523, 4.363, -10.518], [-5.046, 0.012, -10.51], [-1.265, 0.734, -10.035], [-5.035, 2.904, -10.024], [-5.038, -1.451, -10.025], [-2.52, 2.902, -10.036], [-1.264, 5.097, -10.012], [-3.781, 0.727, -10.006], [-2.524, -1.455, -10.013], [-5.034, 2.906, -8.481], [-1.26, 0.732, -8.486], [-5.039, -1.453, -8.478], [-3.782, 0.729, -8.47], [-2.518, 2.903, -8.486], [-1.263, 5.091, -8.473], [-2.519, -1.455, -8.478], [-5.037, -2.908, -7.967], [-3.778, -0.727, -7.965], [-3.776, 3.632, -7.968], [-1.262, 3.632, -7.966], [-5.04, 1.454, -7.961], [-1.262, -0.723, -7.967], [-2.517, 1.455, -7.966], [-3.779, -0.726, -6.424], [-5.036, 1.456, -6.422], [-5.038, -2.904, -6.423], [-3.777, 3.633, -6.425], [-1.26, 3.634, -6.424], [-1.26, -0.725, -6.425], [-2.518, 1.453, -6.424], [-5.038, 0.002, -5.909], [-2.518, 4.361, -5.91], [-6.295, 2.182, -5.912], [-3.777, -2.18, -5.91], [-1.261, 2.181, -5.909], [-3.776, 2.18, -5.907], [-2.518, -0.0, -5.909], [-0.002, 0.002, -4.37], [-3.776, -2.18, -4.369], [-5.036, -0.0, -4.368], [-3.776, 2.18, -4.365], [-1.259, 2.183, -4.369], [-2.518, 4.361, -4.367], [-2.518, -0.001, -4.368], [-5.034, -1.454, -3.855], [-1.258, 5.089, -3.856], [-3.777, 0.725, -3.854], [-5.036, 2.907, -3.855], [-1.26, 0.729, -3.855], [-2.516, 2.908, -3.853], [-2.518, -1.454, -3.854], [-5.036, -1.454, -2.313], [-1.259, 5.088, -2.313], [-3.777, 0.727, -2.313], [-5.036, 2.907, -2.313], [-1.259, 0.727, -2.313], [-2.518, 2.907, -2.313], [-2.518, -1.454, -2.313], [-3.777, -0.727, -1.799], [-5.036, 1.454, -1.799], [-2.518, 1.454, -1.799], [-3.777, 3.634, -1.799], [-5.036, -2.907, -1.799], [-1.259, 3.634, -1.799], [-1.259, -0.727, -1.799], [-3.777, -0.727, -0.257], [-5.036, 1.454, -0.257], [-2.518, 1.454, -0.257], [-3.777, 3.634, -0.257], [-5.036, -2.907, -0.257], [-1.259, 3.634, -0.257], [-1.259, -0.727, -0.257], [-2.518, 0.0, 0.257], [-3.777, 2.18, 0.257], [-1.259, 2.18, 0.257], [-2.518, 4.361, 0.257], [-3.777, -2.18, 0.257], [-5.036, 0.0, 0.257], [-1.259, 6.541, 0.257], [-2.518, 0.0, 1.799], [-3.777, 2.18, 1.799], [-1.259, 2.18, 1.799], [-2.518, 4.361, 1.799], [-3.777, -2.18, 1.799], [-5.036, 0.0, 1.799], [-1.259, 6.541, 1.799], [-1.259, 0.727, 2.313], [-2.518, 2.907, 2.313], [-5.036, -1.454, 2.313], [-1.259, 5.088, 2.313], [-2.518, -1.454, 2.313], [-3.777, 0.727, 2.313], [-5.036, 2.907, 2.313], [-1.257, 0.729, 3.855], [-2.518, 2.908, 3.854], [-5.033, -1.451, 3.855], [-1.261, 5.088, 3.854], [-2.518, -1.451, 3.854], [-3.779, 0.73, 3.855], [-5.038, 2.908, 3.853], [-2.517, 1.454, 4.368], [-5.035, -2.904, 4.369], [-5.039, 1.455, 4.369], [-1.258, -0.725, 4.37], [-3.777, 3.635, 4.365], [-3.774, -0.723, 4.373], [-1.257, 3.633, 4.369], [-2.521, 1.456, 5.911], [-5.034, -2.904, 5.911], [-5.04, 1.454, 5.91], [-3.776, 3.637, 5.904], [-1.255, -0.726, 5.913], [-1.262, 3.632, 5.912], [-3.775, -0.722, 5.916], [-3.772, -2.177, 6.423], [-5.035, -4.356, 6.429], [-3.783, 2.185, 6.419], [-5.04, 0.0, 6.423], [-1.263, 2.176, 6.428], [-2.518, 4.358, 6.428], [-2.51, 0.004, 6.428], [-3.774, -2.167, 7.962], [-3.778, 2.182, 7.956], [-5.039, -0.003, 7.958], [-6.294, 2.184, 7.976], [-2.518, 4.358, 7.971], [-1.267, 2.18, 7.978], [-2.518, 0.007, 7.976], [-5.03, 2.924, 8.454], [-5.041, -1.452, 8.468], [-3.787, 0.726, 8.476], [-1.255, 0.73, 8.491], [-2.509, -1.445, 8.489], [-1.257, 5.08, 8.492], [-2.531, 2.9, 8.505], [-5.047, -1.425, 9.841], [-3.814, 0.703, 9.859], [-1.243, 5.074, 9.878], [-2.511, -1.433, 9.882], [-2.561, 2.868, 9.912], [-5.024, 2.943, 9.911], [-1.21, 0.712, 9.982], [-3.755, 2.048, 10.772], [-1.233, -0.941, 10.802], [-5.029, -2.668, 10.86], [-3.432, -0.458, 12.599], [-2.103, 3.196, 12.616], [-5.916, 2.392, 12.628], [-3.774, 1.743, 12.936], [-2.605, 5.342, 12.956], [-5.084, -1.9, 12.993], [-4.25, 3.9, 13.879], [-5.489, 0.271, 13.862], [-1.706, 0.987, 13.89], [-2.569, 5.344, 15.423], [-5.075, -1.927, 15.431], [-3.806, 1.721, 15.409], [-4.246, 3.888, 16.129], [-1.724, 0.984, 16.13], [-5.497, 0.275, 16.1], [-5.924, 2.442, 16.913], [-3.409, -0.465, 16.908], [-2.14, 3.174, 16.91], [-4.186, 3.865, 18.415], [-1.666, 0.962, 18.422], [-5.446, 0.241, 18.402], [-5.872, 2.422, 19.223], [-3.347, -0.492, 19.193], [-2.085, 3.14, 19.199], [-2.518, 5.314, 19.898], [-5.029, -1.931, 19.906], [-3.764, 1.686, 19.888]]}}, {"contact_face": "(111)", "contact_strains_percent": [2.3, 2.3], "area_angstrom2": 38.4, "formula": "C140Co12O14Si30", "electron_barrier_eV": 2.68, "hole_barrier_eV": 2.62, "interface_energy_J_per_m2": -5.11, "k_mesh": [6, 6, 1], "largest_force_eV_per_angstrom": 0.223, "relaxation_settled": true, "thickest_mixed_layer_angstrom": 0.0, "contact_atoms": 42, "contact_atoms_over_3.6_angstrom_from_the_semiconductors": 36, "structure_from_the_learned_potential": {"lattice_angstrom": [[-1.259, 6.541, 0.0], [-5.035, -4.361, 0.0], [-2.117, -1.265, 37.365]], "species": ["Si", "Si", "Si", "Co", "Co", "Co", "Si", "Si", "Si", "Si", "Si", "Si", "O", "O", "O", "O", "O", "O", "O", "C", "C", "C", "C", "C", "C", "C", "C", "C", "C", "C", "C", "C", "C", "C", "C", "C", "C", "C", "C", "C", "C", "C", "C", "C", "C", "C", "C", "C", "C", "C", "C", "C", "C", "C", "C", "C", "C", "C", "C", "C", "C", "C", "C", "C", "C", "C", "C", "C", "C", "C", "C", "C", "C", "C", "C", "C", "C", "C", "C", "C", "C", "C", "C", "C", "C", "C", "C", "C", "C", "C", "C", "C", "C", "C", "C", "C", "C", "C", "C", "C", "C", "C", "C", "C", "C", "C", "C", "C", "C", "C", "C", "C", "C", "C", "C", "C", "C", "C", "C", "C", "C", "C", "C", "C", "C", "C", "C", "C", "C", "C", "C", "C", "C", "C", "C", "C", "C", "C", "C", "C", "C", "C", "C", "C", "C", "C", "C", "C", "C", "C", "C", "C", "C", "C", "C", "C", "C", "C", "C", "O", "O", "O", "O", "O", "O", "O", "Si", "Si", "Si", "Si", "Si", "Si", "Co", "Co", "Co", "Si", "Si", "Si", "Si", "Si", "Si", "Co", "Co", "Co", "Si", "Si", "Si", "Si", "Si", "Si", "Co", "Co", "Co", "Si", "Si", "Si"], "cartesian_positions_angstrom": [[-1.721, 5.358, -13.895], [-2.972, 1.734, -13.89], [-4.21, -1.924, -13.884], [-5.071, 2.448, -12.978], [-1.319, 3.172, -12.958], [-2.516, -0.434, -12.931], [-4.644, 0.228, -12.668], [-0.838, 1.023, -12.596], [-3.416, 3.908, -12.559], [-5.017, 1.659, -10.806], [-1.248, 3.394, -10.773], [-2.473, -0.127, -10.746], [-1.198, 5.057, -9.98], [-3.77, 0.76, -9.923], [-1.289, 0.695, -9.914], [-5.015, -1.464, -9.89], [-2.529, 2.914, -9.884], [-2.527, -1.487, -9.876], [-5.052, 2.935, -9.855], [-1.27, 0.713, -8.487], [-5.038, -1.461, -8.484], [-2.517, 2.908, -8.475], [-2.522, -1.466, -8.474], [-1.254, 5.083, -8.466], [-5.04, 2.907, -8.462], [-3.772, 0.734, -8.441], [-1.263, -0.736, -7.971], [-5.046, -2.913, -7.968], [-5.036, 1.454, -7.956], [-2.514, 1.455, -7.956], [-1.258, 3.63, -7.959], [-3.777, 3.63, -7.953], [-3.778, -0.735, -7.959], [-1.255, -0.735, -6.419], [-5.04, 1.447, -6.415], [-5.037, -2.912, -6.426], [-3.775, 3.632, -6.419], [-2.512, 1.449, -6.416], [-1.258, 3.635, -6.415], [-3.774, -0.73, -6.42], [-2.517, -0.004, -5.908], [-1.252, 2.176, -5.908], [-2.518, 4.354, -5.902], [-3.777, -2.187, -5.905], [-3.775, 2.177, -5.908], [-0.002, -0.0, -5.902], [-5.03, -0.004, -5.902], [-2.517, 0.0, -4.371], [-1.26, 2.179, -4.368], [-2.516, 4.362, -4.368], [-5.037, -0.001, -4.364], [-3.776, -2.18, -4.363], [-3.779, 2.18, -4.368], [-6.295, 2.178, -4.365], [-5.037, -1.454, -3.855], [-1.26, 5.087, -3.853], [-3.778, 0.726, -3.855], [-5.039, 2.906, -3.855], [-1.258, 0.724, -3.855], [-2.518, 2.908, -3.856], [-2.515, -1.453, -3.854], [-5.036, -1.454, -2.313], [-1.259, 5.088, -2.313], [-3.777, 0.727, -2.313], [-5.036, 2.907, -2.313], [-1.259, 0.727, -2.313], [-2.518, 2.907, -2.313], [-2.518, -1.454, -2.313], [-3.777, -0.727, -1.799], [-5.036, 1.454, -1.799], [-2.518, 1.454, -1.799], [-3.777, 3.634, -1.799], [-5.036, -2.907, -1.799], [-1.259, 3.634, -1.799], [-1.259, -0.727, -1.799], [-3.777, -0.727, -0.257], [-5.036, 1.454, -0.257], [-2.518, 1.454, -0.257], [-3.777, 3.634, -0.257], [-5.036, -2.907, -0.257], [-1.259, 3.634, -0.257], [-1.259, -0.727, -0.257], [-2.518, 0.0, 0.257], [-3.777, 2.18, 0.257], [-1.259, 2.18, 0.257], [-2.518, 4.361, 0.257], [-3.777, -2.18, 0.257], [-5.036, 0.0, 0.257], [-1.259, 6.541, 0.257], [-2.518, 0.0, 1.799], [-3.777, 2.18, 1.799], [-1.259, 2.18, 1.799], [-2.518, 4.361, 1.799], [-3.777, -2.18, 1.799], [-5.036, 0.0, 1.799], [-1.259, 6.541, 1.799], [-1.259, 0.727, 2.313], [-2.518, 2.907, 2.313], [-5.036, -1.454, 2.313], [-1.259, 5.088, 2.313], [-2.518, -1.454, 2.313], [-3.777, 0.727, 2.313], [-5.036, 2.907, 2.313], [-1.257, 0.73, 3.854], [-2.514, 2.907, 3.857], [-5.031, -1.452, 3.858], [-1.259, 5.089, 3.856], [-2.517, -1.45, 3.854], [-3.776, 0.729, 3.854], [-5.032, 2.911, 3.856], [-1.256, 3.636, 4.365], [-5.034, -2.905, 4.369], [-3.774, -0.723, 4.37], [-1.257, -0.724, 4.366], [-5.035, 1.455, 4.367], [-2.518, 1.453, 4.37], [-3.772, 3.638, 4.37], [-1.26, 3.633, 5.902], [-3.775, -0.727, 5.908], [-5.031, -2.908, 5.906], [-2.519, 1.456, 5.908], [-5.036, 1.455, 5.905], [-1.258, -0.725, 5.905], [-3.774, 3.636, 5.906], [-3.773, -2.182, 6.42], [-2.517, 0.0, 6.42], [-1.257, 2.179, 6.417], [-5.037, -0.0, 6.412], [-2.517, 4.361, 6.415], [-6.293, 2.18, 6.42], [-3.778, 2.184, 6.421], [-3.781, -2.18, 7.963], [-2.521, -0.004, 7.96], [-5.039, -0.002, 7.951], [-1.259, 2.182, 7.958], [-2.518, 4.365, 7.956], [-0.004, -0.003, 7.958], [-3.778, 2.179, 7.964], [-1.257, 5.084, 8.472], [-5.041, -1.449, 8.474], [-1.262, 0.726, 8.47], [-5.039, 2.905, 8.468], [-3.782, 0.723, 8.47], [-2.521, -1.458, 8.478], [-2.515, 2.915, 8.467], [-1.264, 0.725, 10.008], [-1.267, 5.09, 10.016], [-5.034, -1.454, 10.015], [-5.044, 2.912, 10.011], [-3.778, 0.721, 10.014], [-2.519, -1.459, 10.023], [-2.519, 2.903, 10.019], [-5.042, 1.463, 10.496], [-1.266, -0.726, 10.519], [-2.519, 1.448, 10.52], [-1.258, 3.636, 10.523], [-5.045, -2.905, 10.53], [-3.775, -0.731, 10.544], [-3.776, 3.622, 10.537], [-1.292, -0.732, 11.907], [-2.502, 1.434, 11.919], [-5.059, -2.909, 11.936], [-3.758, -0.716, 11.948], [-3.764, 3.586, 11.959], [-5.061, 1.469, 11.973], [-1.206, 3.668, 12.038], [-3.652, 2.153, 12.794], [-4.826, -1.566, 12.828], [-1.429, 5.205, 12.856], [-1.332, 1.17, 14.603], [-3.839, 4.14, 14.637], [-5.056, 0.448, 14.714], [-3.418, 1.958, 14.979], [-4.68, -1.741, 15.009], [-2.158, 5.549, 15.034], [-5.519, 2.652, 15.942], [-2.969, -0.251, 15.935], [-1.739, 3.364, 15.945], [-4.67, -1.721, 17.475], [-2.145, 5.549, 17.484], [-3.41, 1.924, 17.47], [-1.73, 3.367, 18.172], [-2.992, -0.258, 18.159], [-5.506, 2.642, 18.173], [-3.828, 4.101, 18.939], [-5.087, 0.463, 18.94], [-1.31, 1.19, 18.946], [-1.73, 3.368, 20.478], [-2.987, -0.262, 20.472], [-5.508, 2.641, 20.477], [-3.831, 4.094, 21.242], [-5.088, 0.456, 21.245], [-1.31, 1.19, 21.258], [-4.663, -1.717, 21.944], [-2.15, 5.542, 21.932], [-3.416, 1.914, 21.941]]}, "structure_relaxed_in_r2scan": {"lattice_angstrom": [[-1.259, 6.541, 0.0], [-5.035, -4.361, 0.0], [-2.116, -1.242, 37.397]], "species": ["Si", "Si", "Si", "Co", "Co", "Co", "Si", "Si", "Si", "Si", "Si", "Si", "O", "O", "O", "O", "O", "O", "O", "C", "C", "C", "C", "C", "C", "C", "C", "C", "C", "C", "C", "C", "C", "C", "C", "C", "C", "C", "C", "C", "C", "C", "C", "C", "C", "C", "C", "C", "C", "C", "C", "C", "C", "C", "C", "C", "C", "C", "C", "C", "C", "C", "C", "C", "C", "C", "C", "C", "C", "C", "C", "C", "C", "C", "C", "C", "C", "C", "C", "C", "C", "C", "C", "C", "C", "C", "C", "C", "C", "C", "C", "C", "C", "C", "C", "C", "C", "C", "C", "C", "C", "C", "C", "C", "C", "C", "C", "C", "C", "C", "C", "C", "C", "C", "C", "C", "C", "C", "C", "C", "C", "C", "C", "C", "C", "C", "C", "C", "C", "C", "C", "C", "C", "C", "C", "C", "C", "C", "C", "C", "C", "C", "C", "C", "C", "C", "C", "C", "C", "C", "C", "C", "C", "C", "C", "C", "C", "C", "C", "O", "O", "O", "O", "O", "O", "O", "Si", "Si", "Si", "Si", "Si", "Si", "Co", "Co", "Co", "Si", "Si", "Si", "Si", "Si", "Si", "Co", "Co", "Co", "Si", "Si", "Si", "Si", "Si", "Si", "Co", "Co", "Co", "Si", "Si", "Si"], "cartesian_positions_angstrom": [[-1.711, 5.349, -13.896], [-3.002, 1.719, -13.888], [-4.24, -1.901, -13.873], [-5.098, 2.474, -13.009], [-1.363, 3.162, -12.962], [-2.524, -0.435, -12.933], [-4.671, 0.214, -12.622], [-0.855, 1.018, -12.615], [-3.446, 3.902, -12.597], [-5.04, 1.685, -10.867], [-1.235, 3.411, -10.803], [-2.496, -0.133, -10.77], [-1.204, 5.052, -9.97], [-3.77, 0.754, -9.917], [-1.305, 0.677, -9.906], [-5.022, -1.467, -9.88], [-2.511, 2.93, -9.877], [-2.526, -1.481, -9.864], [-5.051, 2.925, -9.846], [-1.277, 0.715, -8.501], [-5.042, -1.453, -8.494], [-2.515, 2.916, -8.486], [-2.525, -1.455, -8.482], [-1.261, 5.089, -8.481], [-5.041, 2.91, -8.474], [-3.768, 0.741, -8.461], [-1.264, -0.73, -7.974], [-5.048, -2.91, -7.98], [-5.037, 1.456, -7.971], [-2.516, 1.46, -7.963], [-1.261, 3.637, -7.964], [-3.78, 3.637, -7.965], [-3.78, -0.724, -7.967], [-1.256, -0.728, -6.429], [-5.04, 1.45, -6.426], [-5.041, -2.907, -6.433], [-3.777, 3.633, -6.427], [-2.519, 1.455, -6.425], [-1.26, 3.641, -6.422], [-3.778, -0.724, -6.426], [-2.517, -0.0, -5.914], [-1.26, 2.182, -5.913], [-2.52, 4.363, -5.912], [-3.778, -2.18, -5.913], [-3.778, 2.179, -5.908], [-0.003, 0.0, -5.911], [-5.034, 0.0, -5.907], [-2.519, 0.005, -4.373], [-1.262, 2.182, -4.37], [-2.517, 4.361, -4.372], [-5.034, -0.001, -4.368], [-3.778, -2.182, -4.368], [-3.78, 2.179, -4.366], [-6.296, 2.182, -4.368], [-5.038, -1.454, -3.854], [-1.257, 5.087, -3.854], [-3.777, 0.726, -3.852], [-5.037, 2.905, -3.853], [-1.26, 0.727, -3.855], [-2.521, 2.908, -3.855], [-2.516, -1.449, -3.858], [-5.036, -1.454, -2.313], [-1.259, 5.088, -2.313], [-3.777, 0.727, -2.313], [-5.036, 2.907, -2.313], [-1.259, 0.727, -2.313], [-2.518, 2.907, -2.313], [-2.518, -1.454, -2.313], [-3.777, -0.727, -1.799], [-5.036, 1.454, -1.799], [-2.518, 1.454, -1.799], [-3.777, 3.634, -1.799], [-5.036, -2.907, -1.799], [-1.259, 3.634, -1.799], [-1.259, -0.727, -1.799], [-3.777, -0.727, -0.257], [-5.036, 1.454, -0.257], [-2.518, 1.454, -0.257], [-3.777, 3.634, -0.257], [-5.036, -2.907, -0.257], [-1.259, 3.634, -0.257], [-1.259, -0.727, -0.257], [-2.518, 0.0, 0.257], [-3.777, 2.18, 0.257], [-1.259, 2.18, 0.257], [-2.518, 4.361, 0.257], [-3.777, -2.18, 0.257], [-5.036, 0.0, 0.257], [-1.259, 6.541, 0.257], [-2.518, 0.0, 1.799], [-3.777, 2.18, 1.799], [-1.259, 2.18, 1.799], [-2.518, 4.361, 1.799], [-3.777, -2.18, 1.799], [-5.036, 0.0, 1.799], [-1.259, 6.541, 1.799], [-1.259, 0.727, 2.313], [-2.518, 2.907, 2.313], [-5.036, -1.454, 2.313], [-1.259, 5.088, 2.313], [-2.518, -1.454, 2.313], [-3.777, 0.727, 2.313], [-5.036, 2.907, 2.313], [-1.262, 0.724, 3.856], [-2.517, 2.908, 3.856], [-5.036, -1.454, 3.856], [-1.261, 5.09, 3.855], [-2.517, -1.452, 3.852], [-3.777, 0.726, 3.854], [-5.033, 2.908, 3.855], [-1.258, 3.636, 4.368], [-5.035, -2.91, 4.366], [-3.774, -0.728, 4.366], [-1.261, -0.728, 4.37], [-5.035, 1.454, 4.368], [-2.519, 1.453, 4.367], [-3.775, 3.638, 4.369], [-1.256, 3.634, 5.908], [-3.778, -0.727, 5.907], [-5.039, -2.909, 5.908], [-2.518, 1.455, 5.908], [-5.034, 1.454, 5.911], [-1.262, -0.727, 5.909], [-3.775, 3.631, 5.911], [-3.778, -2.182, 6.422], [-2.52, 0.0, 6.423], [-1.26, 2.182, 6.423], [-5.034, 0.0, 6.425], [-2.515, 4.361, 6.42], [-6.297, 2.177, 6.422], [-3.774, 2.179, 6.43], [-3.777, -2.182, 7.967], [-2.515, -0.002, 7.968], [-5.035, -0.002, 7.963], [-1.259, 2.182, 7.962], [-2.519, 4.359, 7.961], [0.0, -0.003, 7.964], [-3.776, 2.183, 7.972], [-1.256, 5.081, 8.476], [-5.039, -1.452, 8.478], [-1.256, 0.73, 8.48], [-5.037, 2.906, 8.481], [-3.778, 0.725, 8.474], [-2.518, -1.46, 8.488], [-2.513, 2.911, 8.481], [-1.258, 0.727, 10.019], [-1.257, 5.086, 10.02], [-5.036, -1.454, 10.02], [-5.036, 2.912, 10.02], [-3.777, 0.723, 10.014], [-2.518, -1.462, 10.034], [-2.514, 2.906, 10.028], [-5.037, 1.464, 10.511], [-1.256, -0.73, 10.526], [-2.518, 1.446, 10.529], [-1.254, 3.634, 10.54], [-5.036, -2.9, 10.541], [-3.776, -0.731, 10.546], [-3.772, 3.616, 10.557], [-1.28, -0.725, 11.898], [-2.5, 1.423, 11.911], [-5.048, -2.884, 11.932], [-3.767, -0.716, 11.932], [-3.762, 3.567, 11.963], [-5.056, 1.476, 11.966], [-1.205, 3.666, 12.032], [-3.648, 2.127, 12.823], [-4.834, -1.539, 12.862], [-1.461, 5.206, 12.922], [-1.304, 1.162, 14.655], [-3.802, 4.142, 14.67], [-5.018, 0.436, 14.674], [-3.384, 1.965, 14.981], [-4.653, -1.766, 15.021], [-2.153, 5.556, 15.067], [-5.495, 2.63, 15.942], [-2.98, -0.249, 15.932], [-1.703, 3.376, 15.95], [-4.66, -1.729, 17.48], [-2.14, 5.55, 17.487], [-3.398, 1.932, 17.47], [-1.71, 3.366, 18.194], [-2.988, -0.252, 18.162], [-5.493, 2.636, 18.189], [-3.815, 4.106, 18.977], [-5.067, 0.462, 18.964], [-1.298, 1.182, 18.983], [-1.761, 3.384, 20.485], [-3.009, -0.248, 20.466], [-5.533, 2.662, 20.477], [-3.846, 4.106, 21.265], [-5.117, 0.472, 21.257], [-1.33, 1.215, 21.286], [-4.672, -1.7, 21.987], [-2.168, 5.558, 21.967], [-3.437, 1.924, 21.974]]}}, {"contact_face": "(111)", "contact_strains_percent": [0.5, 0.5], "area_angstrom2": 49.4, "formula": "C180Co16O18Si40", "electron_barrier_eV": 2.33, "hole_barrier_eV": 2.96, "interface_energy_J_per_m2": -5.08, "k_mesh": [4, 4, 1], "largest_force_eV_per_angstrom": 0.13, "relaxation_settled": true, "thickest_mixed_layer_angstrom": 0.0, "contact_atoms": 56, "contact_atoms_over_3.6_angstrom_from_the_semiconductors": 48, "structure_from_the_learned_potential": {"lattice_angstrom": [[7.553, 0.0, 0.0], [-3.777, 6.541, 0.0], [-0.628, -1.103, 37.472]], "species": ["Si", "Si", "Si", "Si", "Co", "Co", "Co", "Co", "Si", "Si", "Si", "Si", "Si", "Si", "Si", "Si", "O", "O", "O", "O", "O", "O", "O", "O", "O", "C", "C", "C", "C", "C", "C", "C", "C", "C", "C", "C", "C", "C", "C", "C", "C", "C", "C", "C", "C", "C", "C", "C", "C", "C", "C", "C", "C", "C", "C", "C", "C", "C", "C", "C", "C", "C", "C", "C", "C", "C", "C", "C", "C", "C", "C", "C", "C", "C", "C", "C", "C", "C", "C", "C", "C", "C", "C", "C", "C", "C", "C", "C", "C", "C", "C", "C", "C", "C", "C", "C", "C", "C", "C", "C", "C", "C", "C", "C", "C", "C", "C", "C", "C", "C", "C", "C", "C", "C", "C", "C", "C", "C", "C", "C", "C", "C", "C", "C", "C", "C", "C", "C", "C", "C", "C", "C", "C", "C", "C", "C", "C", "C", "C", "C", "C", "C", "C", "C", "C", "C", "C", "C", "C", "C", "C", "C", "C", "C", "C", "C", "C", "C", "C", "C", "C", "C", "C", "C", "C", "C", "C", "C", "C", "C", "C", "C", "C", "C", "C", "C", "C", "C", "C", "C", "C", "C", "C", "C", "C", "C", "C", "C", "C", "C", "C", "C", "C", "C", "C", "C", "C", "C", "C", "C", "C", "C", "C", "C", "C", "O", "O", "O", "O", "O", "O", "O", "O", "O", "Si", "Si", "Si", "Si", "Si", "Si", "Si", "Si", "Co", "Co", "Co", "Co", "Si", "Si", "Si", "Si", "Si", "Si", "Si", "Si", "Co", "Co", "Co", "Co", "Si", "Si", "Si", "Si", "Si", "Si", "Si", "Si", "Co", "Co", "Co", "Co", "Si", "Si", "Si", "Si"], "cartesian_positions_angstrom": [[-1.863, 4.738, -15.972], [3.776, 1.425, -15.972], [1.863, 4.737, -15.973], [0.0, 1.453, -15.969], [1.883, 2.537, -15.028], [3.776, 5.819, -15.027], [5.673, 2.537, -15.03], [-0.0, 5.811, -14.948], [3.778, 3.632, -14.735], [5.68, 0.371, -14.602], [1.872, 0.371, -14.6], [0.001, 3.613, -14.597], [5.241, 2.794, -12.884], [2.322, 2.789, -12.881], [3.775, 5.319, -12.879], [0.004, 5.812, -12.743], [3.787, 2.216, -12.022], [5.006, 4.347, -12.022], [2.546, 4.344, -12.022], [-1.26, 6.53, -11.952], [1.264, 6.543, -11.954], [0.005, 4.354, -11.959], [-1.229, 2.169, -11.903], [1.235, 2.169, -11.898], [-0.004, 0.031, -11.898], [-1.256, 6.54, -10.536], [5.039, -0.001, -10.536], [0.003, 4.355, -10.542], [6.301, 2.18, -10.516], [3.778, 2.18, -10.518], [2.515, 4.362, -10.519], [1.257, 2.181, -10.511], [-2.516, 4.362, -10.518], [0.002, 0.003, -10.511], [3.78, 0.725, -10.023], [1.256, 5.086, -10.019], [-1.253, 5.085, -10.026], [3.776, 5.089, -10.016], [2.518, 2.906, -10.014], [5.042, 2.906, -10.02], [1.264, 0.726, -10.008], [0.001, 2.908, -10.001], [6.294, 0.727, -10.009], [3.777, 0.725, -8.475], [1.262, 5.086, -8.469], [-1.264, 5.084, -8.478], [5.032, 2.914, -8.471], [1.263, 0.725, -8.47], [0.007, 2.908, -8.463], [3.782, 5.081, -8.469], [2.521, 2.907, -8.466], [6.293, 0.722, -8.471], [2.522, 5.81, -7.958], [-0.002, 5.81, -7.965], [1.264, 3.636, -7.953], [3.775, 3.633, -7.952], [5.036, 1.454, -7.961], [2.522, 1.451, -7.959], [-2.515, 5.814, -7.956], [-1.255, 3.633, -7.959], [0.001, 1.45, -7.955], [2.516, 5.814, -6.418], [1.262, 3.635, -6.414], [0.002, 5.815, -6.421], [3.777, 3.634, -6.413], [5.038, 1.452, -6.42], [-2.514, 5.812, -6.416], [-1.259, 3.634, -6.419], [2.522, 1.452, -6.42], [0.002, 1.452, -6.415], [1.259, 6.542, -5.904], [3.78, 2.178, -5.909], [-1.256, 6.541, -5.907], [1.264, 2.179, -5.907], [0.001, 4.362, -5.908], [2.52, 4.362, -5.902], [3.778, 6.538, -5.907], [5.036, 4.359, -5.901], [6.295, 2.18, -5.906], [3.779, 2.179, -4.369], [-1.259, 6.542, -4.368], [5.037, 0.001, -4.365], [-3.775, 6.542, -4.368], [-0.0, 4.359, -4.367], [-2.515, 4.359, -4.363], [1.259, 2.178, -4.368], [2.518, 4.361, -4.363], [-1.258, 2.179, -4.366], [5.037, 2.906, -3.851], [3.779, 5.088, -3.854], [6.297, 0.725, -3.852], [0.001, 2.905, -3.852], [-1.258, 5.089, -3.852], [1.26, 0.726, -3.852], [2.519, 2.905, -3.853], [1.258, 5.088, -3.852], [3.776, 0.725, -3.853], [5.036, 2.907, -2.313], [3.777, 5.088, -2.313], [6.294, 0.727, -2.313], [0.0, 2.907, -2.313], [-1.259, 5.088, -2.313], [1.259, 0.727, -2.313], [2.518, 2.907, -2.313], [1.259, 5.088, -2.313], [3.777, 0.727, -2.313], [-1.259, 3.634, -1.799], [-2.518, 5.814, -1.799], [0.0, 1.454, -1.799], [1.259, 3.634, -1.799], [0.0, 5.814, -1.799], [2.518, 1.454, -1.799], [3.777, 3.634, -1.799], [2.518, 5.814, -1.799], [5.036, 1.454, -1.799], [-1.259, 3.634, -0.257], [-2.518, 5.814, -0.257], [0.0, 1.454, -0.257], [1.259, 3.634, -0.257], [0.0, 5.814, -0.257], [2.518, 1.454, -0.257], [3.777, 3.634, -0.257], [2.518, 5.814, -0.257], [5.036, 1.454, -0.257], [0.0, 4.361, 0.257], [-1.259, 6.541, 0.257], [1.259, 2.18, 0.257], [2.518, 4.361, 0.257], [1.259, 6.541, 0.257], [3.777, 2.18, 0.257], [5.036, 4.361, 0.257], [0.0, 0.0, 0.257], [-1.259, 2.18, 0.257], [0.0, 4.361, 1.799], [-1.259, 6.541, 1.799], [1.259, 2.18, 1.799], [2.518, 4.361, 1.799], [1.259, 6.541, 1.799], [3.777, 2.18, 1.799], [5.036, 4.361, 1.799], [0.0, 0.0, 1.799], [-1.259, 2.18, 1.799], [1.259, 5.088, 2.313], [3.777, 0.727, 2.313], [2.518, 2.907, 2.313], [3.777, 5.088, 2.313], [6.294, 0.727, 2.313], [5.036, 2.907, 2.313], [-1.259, 5.088, 2.313], [1.259, 0.727, 2.313], [0.0, 2.907, 2.313], [1.258, 5.087, 3.85], [3.776, 0.728, 3.853], [2.517, 2.906, 3.854], [3.78, 5.089, 3.851], [6.294, 0.728, 3.852], [5.038, 2.91, 3.852], [-1.26, 5.086, 3.854], [1.26, 0.726, 3.854], [-0.0, 2.909, 3.852], [1.258, 3.634, 4.359], [-1.256, 3.634, 4.365], [0.0, 5.813, 4.366], [-2.516, 5.815, 4.363], [2.517, 5.812, 4.363], [5.035, 1.456, 4.364], [2.517, 1.454, 4.367], [0.001, 1.456, 4.365], [3.776, 3.634, 4.363], [1.261, 3.633, 5.896], [2.518, 5.817, 5.904], [-0.0, 5.821, 5.907], [-2.518, 5.812, 5.902], [-1.259, 3.635, 5.905], [-0.002, 1.456, 5.908], [2.522, 1.456, 5.907], [3.774, 3.636, 5.905], [5.033, 1.452, 5.907], [2.511, 4.361, 6.42], [1.261, 2.184, 6.417], [0.008, 4.361, 6.413], [-2.52, 4.356, 6.417], [7.552, 0.002, 6.419], [-1.26, 6.545, 6.417], [1.261, 6.537, 6.424], [-1.26, 2.182, 6.422], [3.775, 2.185, 6.422], [5.038, 4.359, 7.951], [-1.258, 6.544, 7.953], [-3.778, 6.544, 7.954], [-0.004, 4.362, 7.963], [2.519, 4.364, 7.967], [1.259, 2.177, 7.966], [1.259, 6.545, 7.968], [3.776, 2.179, 7.971], [-1.26, 2.181, 7.969], [-1.263, 5.09, 8.458], [1.26, 0.722, 8.459], [1.257, 5.091, 8.461], [-0.002, 2.907, 8.465], [3.784, 5.089, 8.454], [2.518, 2.907, 8.466], [3.776, 0.725, 8.485], [5.036, 2.91, 8.482], [6.294, 0.727, 8.482], [1.264, 0.704, 9.847], [-1.286, 5.105, 9.846], [3.804, 5.104, 9.842], [6.292, 0.73, 9.901], [5.034, 2.914, 9.899], [3.772, 0.725, 9.904], [0.036, 2.929, 9.97], [1.256, 5.052, 9.968], [2.49, 2.932, 9.972], [5.03, 1.458, 10.691], [-0.202, 4.478, 10.831], [1.263, 1.952, 10.835], [2.718, 4.484, 10.828], [3.129, 0.347, 12.542], [6.936, 0.349, 12.541], [5.033, 3.646, 12.541], [1.257, 3.63, 12.68], [5.032, 1.448, 12.895], [1.257, 1.44, 12.977], [3.153, 4.722, 12.977], [-0.638, 4.721, 12.979], [-2.518, 5.81, 13.917], [-0.656, 2.523, 13.92], [3.171, 2.524, 13.922], [1.258, 5.839, 13.92], [3.151, 4.719, 15.447], [5.036, 1.447, 15.438], [-0.632, 4.719, 15.447], [1.26, 1.444, 15.448], [1.258, 5.811, 16.145], [3.15, 2.534, 16.148], [-2.518, 5.807, 16.148], [-0.634, 2.534, 16.146], [5.037, 3.63, 16.964], [6.927, 0.355, 16.962], [1.258, 3.627, 16.957], [3.146, 0.354, 16.963], [1.263, 5.808, 18.458], [3.149, 2.534, 18.464], [-2.518, 5.806, 18.46], [-0.628, 2.532, 18.459], [3.146, 0.348, 19.274], [1.255, 3.625, 19.272], [6.923, 0.352, 19.272], [5.038, 3.625, 19.275], [3.148, 4.716, 19.972], [5.038, 1.442, 19.971], [-0.628, 4.713, 19.981], [1.257, 1.442, 19.972]]}, "structure_relaxed_in_r2scan": {"lattice_angstrom": [[7.553, 0.0, 0.0], [-3.777, 6.541, 0.0], [-0.646, -1.082, 37.595]], "species": ["Si", "Si", "Si", "Si", "Co", "Co", "Co", "Co", "Si", "Si", "Si", "Si", "Si", "Si", "Si", "Si", "O", "O", "O", "O", "O", "O", "O", "O", "O", "C", "C", "C", "C", "C", "C", "C", "C", "C", "C", "C", "C", "C", "C", "C", "C", "C", "C", "C", "C", "C", "C", "C", "C", "C", "C", "C", "C", "C", "C", "C", "C", "C", "C", "C", "C", "C", "C", "C", "C", "C", "C", "C", "C", "C", "C", "C", "C", "C", "C", "C", "C", "C", "C", "C", "C", "C", "C", "C", "C", "C", "C", "C", "C", "C", "C", "C", "C", "C", "C", "C", "C", "C", "C", "C", "C", "C", "C", "C", "C", "C", "C", "C", "C", "C", "C", "C", "C", "C", "C", "C", "C", "C", "C", "C", "C", "C", "C", "C", "C", "C", "C", "C", "C", "C", "C", "C", "C", "C", "C", "C", "C", "C", "C", "C", "C", "C", "C", "C", "C", "C", "C", "C", "C", "C", "C", "C", "C", "C", "C", "C", "C", "C", "C", "C", "C", "C", "C", "C", "C", "C", "C", "C", "C", "C", "C", "C", "C", "C", "C", "C", "C", "C", "C", "C", "C", "C", "C", "C", "C", "C", "C", "C", "C", "C", "C", "C", "C", "C", "C", "C", "C", "C", "C", "C", "C", "C", "C", "C", "C", "O", "O", "O", "O", "O", "O", "O", "O", "O", "Si", "Si", "Si", "Si", "Si", "Si", "Si", "Si", "Co", "Co", "Co", "Co", "Si", "Si", "Si", "Si", "Si", "Si", "Si", "Si", "Co", "Co", "Co", "Co", "Si", "Si", "Si", "Si", "Si", "Si", "Si", "Si", "Co", "Co", "Co", "Co", "Si", "Si", "Si", "Si"], "cartesian_positions_angstrom": [[-1.864, 4.729, -16.009], [3.784, 1.43, -16.009], [1.874, 4.732, -16.018], [0.01, 1.448, -16.003], [1.876, 2.533, -15.054], [3.78, 5.831, -15.054], [5.692, 2.528, -15.045], [0.006, 5.811, -14.945], [3.785, 3.63, -14.719], [5.693, 0.37, -14.637], [1.875, 0.371, -14.632], [0.008, 3.606, -14.637], [5.237, 2.79, -12.935], [2.317, 2.79, -12.936], [3.777, 5.321, -12.937], [-0.001, 5.815, -12.779], [3.776, 2.208, -12.02], [5.01, 4.348, -12.021], [2.542, 4.348, -12.021], [-1.251, 6.535, -11.935], [1.254, 6.535, -11.94], [0.001, 4.368, -11.941], [-1.248, 2.173, -11.895], [1.248, 2.176, -11.895], [-0.002, 0.012, -11.896], [-1.258, 6.541, -10.543], [5.035, 0.0, -10.546], [0.0, 4.36, -10.547], [6.294, 2.181, -10.524], [3.777, 2.178, -10.541], [2.515, 4.361, -10.541], [1.26, 2.181, -10.524], [-2.515, 4.362, -10.541], [0.0, -0.0, -10.525], [3.777, 0.727, -10.029], [1.258, 5.088, -10.03], [-1.258, 5.087, -10.029], [3.776, 5.085, -10.027], [2.52, 2.908, -10.026], [5.033, 2.908, -10.025], [1.261, 0.725, -10.017], [-0.0, 2.91, -10.018], [6.292, 0.725, -10.018], [3.776, 0.731, -8.484], [1.264, 5.086, -8.484], [-1.263, 5.085, -8.485], [5.03, 2.911, -8.478], [1.261, 0.726, -8.479], [0.0, 2.909, -8.48], [3.776, 5.082, -8.478], [2.523, 2.91, -8.478], [6.292, 0.725, -8.48], [2.519, 5.813, -7.966], [-0.0, 5.814, -7.977], [1.26, 3.634, -7.966], [3.776, 3.634, -7.958], [5.034, 1.455, -7.966], [2.519, 1.455, -7.964], [-2.518, 5.813, -7.966], [-1.26, 3.634, -7.966], [-0.001, 1.454, -7.962], [2.518, 5.813, -6.424], [1.26, 3.635, -6.425], [0.0, 5.814, -6.431], [3.776, 3.635, -6.419], [5.034, 1.454, -6.425], [-2.518, 5.813, -6.424], [-1.26, 3.635, -6.425], [2.519, 1.454, -6.423], [-0.0, 1.453, -6.421], [1.258, 6.54, -5.912], [3.777, 2.181, -5.908], [-1.259, 6.54, -5.913], [1.259, 2.182, -5.911], [0.0, 4.362, -5.912], [2.517, 4.361, -5.907], [3.776, 6.54, -5.909], [5.035, 4.361, -5.907], [6.293, 2.181, -5.912], [3.777, 2.181, -4.367], [-1.26, 6.541, -4.37], [5.036, 0.0, -4.369], [-3.776, 6.541, -4.368], [0.0, 4.36, -4.37], [-2.518, 4.36, -4.366], [1.259, 2.18, -4.369], [2.518, 4.36, -4.366], [-1.259, 2.181, -4.37], [5.036, 2.907, -3.853], [3.776, 5.088, -3.854], [6.295, 0.727, -3.855], [-0.0, 2.906, -3.855], [-1.258, 5.088, -3.855], [1.258, 0.728, -3.855], [2.517, 2.906, -3.854], [1.258, 5.088, -3.854], [3.776, 0.726, -3.855], [5.036, 2.907, -2.313], [3.777, 5.088, -2.313], [6.294, 0.727, -2.313], [0.0, 2.907, -2.313], [-1.259, 5.088, -2.313], [1.259, 0.727, -2.313], [2.518, 2.907, -2.313], [1.259, 5.088, -2.313], [3.777, 0.727, -2.313], [-1.259, 3.634, -1.799], [-2.518, 5.814, -1.799], [0.0, 1.454, -1.799], [1.259, 3.634, -1.799], [0.0, 5.814, -1.799], [2.518, 1.454, -1.799], [3.777, 3.634, -1.799], [2.518, 5.814, -1.799], [5.036, 1.454, -1.799], [-1.259, 3.634, -0.257], [-2.518, 5.814, -0.257], [0.0, 1.454, -0.257], [1.259, 3.634, -0.257], [0.0, 5.814, -0.257], [2.518, 1.454, -0.257], [3.777, 3.634, -0.257], [2.518, 5.814, -0.257], [5.036, 1.454, -0.257], [0.0, 4.361, 0.257], [-1.259, 6.541, 0.257], [1.259, 2.18, 0.257], [2.518, 4.361, 0.257], [1.259, 6.541, 0.257], [3.777, 2.18, 0.257], [5.036, 4.361, 0.257], [0.0, 0.0, 0.257], [-1.259, 2.18, 0.257], [0.0, 4.361, 1.799], [-1.259, 6.541, 1.799], [1.259, 2.18, 1.799], [2.518, 4.361, 1.799], [1.259, 6.541, 1.799], [3.777, 2.18, 1.799], [5.036, 4.361, 1.799], [0.0, 0.0, 1.799], [-1.259, 2.18, 1.799], [1.259, 5.088, 2.313], [3.777, 0.727, 2.313], [2.518, 2.907, 2.313], [3.777, 5.088, 2.313], [6.294, 0.727, 2.313], [5.036, 2.907, 2.313], [-1.259, 5.088, 2.313], [1.259, 0.727, 2.313], [0.0, 2.907, 2.313], [1.259, 5.087, 3.853], [3.777, 0.726, 3.856], [2.517, 2.907, 3.854], [3.777, 5.088, 3.854], [6.295, 0.726, 3.855], [5.036, 2.907, 3.856], [-1.259, 5.088, 3.854], [1.258, 0.727, 3.854], [0.0, 2.907, 3.853], [1.259, 3.634, 4.366], [-1.258, 3.634, 4.369], [0.001, 5.813, 4.368], [-2.518, 5.814, 4.37], [2.517, 5.814, 4.369], [5.036, 1.453, 4.373], [2.517, 1.454, 4.368], [0.0, 1.455, 4.37], [3.776, 3.634, 4.368], [1.259, 3.634, 5.905], [2.517, 5.814, 5.911], [0.002, 5.814, 5.91], [-2.518, 5.814, 5.912], [-1.258, 3.633, 5.91], [0.0, 1.454, 5.911], [2.519, 1.455, 5.91], [3.776, 3.633, 5.91], [5.036, 1.453, 5.919], [2.514, 4.358, 6.424], [1.259, 2.185, 6.423], [0.004, 4.358, 6.423], [-2.518, 4.358, 6.425], [7.551, 0.001, 6.426], [-1.257, 6.542, 6.425], [1.259, 6.537, 6.429], [-1.255, 2.183, 6.428], [3.773, 2.183, 6.428], [5.036, 4.357, 7.962], [-1.255, 6.542, 7.962], [-3.778, 6.543, 7.964], [0.001, 4.36, 7.971], [2.516, 4.359, 7.972], [1.259, 2.182, 7.972], [1.259, 6.54, 7.973], [3.776, 2.18, 7.973], [-1.257, 2.18, 7.973], [-1.259, 5.088, 8.469], [1.26, 0.727, 8.47], [1.259, 5.09, 8.484], [-0.001, 2.906, 8.484], [3.777, 5.087, 8.47], [2.52, 2.905, 8.485], [3.778, 0.728, 8.489], [5.036, 2.905, 8.49], [6.293, 0.727, 8.488], [1.259, 0.716, 9.842], [-1.269, 5.094, 9.84], [3.785, 5.092, 9.842], [6.289, 0.731, 9.882], [5.04, 2.897, 9.884], [3.788, 0.73, 9.884], [0.027, 2.923, 9.963], [1.258, 5.057, 9.963], [2.489, 2.923, 9.964], [5.04, 1.452, 10.726], [-0.202, 4.477, 10.881], [1.257, 1.948, 10.883], [2.716, 4.478, 10.883], [3.119, 0.355, 12.583], [6.938, 0.355, 12.578], [5.028, 3.661, 12.583], [1.251, 3.638, 12.666], [5.03, 1.456, 12.891], [1.256, 1.436, 13.0], [3.159, 4.734, 13.0], [-0.656, 4.739, 12.991], [-2.527, 5.819, 13.949], [-0.653, 2.538, 13.955], [3.161, 2.535, 13.964], [1.251, 5.837, 13.955], [3.156, 4.729, 15.474], [5.038, 1.451, 15.49], [-0.632, 4.724, 15.47], [1.258, 1.442, 15.474], [1.255, 5.815, 16.188], [3.145, 2.544, 16.201], [-2.517, 5.813, 16.199], [-0.633, 2.545, 16.188], [5.033, 3.641, 17.04], [6.917, 0.366, 17.035], [1.255, 3.635, 17.022], [3.139, 0.36, 17.04], [1.251, 5.824, 18.501], [3.135, 2.549, 18.519], [-2.527, 5.818, 18.506], [-0.643, 2.543, 18.501], [3.135, 0.369, 19.354], [1.245, 3.64, 19.34], [6.908, 0.371, 19.342], [5.023, 3.639, 19.353], [3.132, 4.742, 20.066], [5.022, 1.459, 20.071], [-0.648, 4.733, 20.05], [1.234, 1.455, 20.066]]}}], "notes_on_the_results": {"notes": ["the search could add or remove atoms at the chemical potentials given, as if from a reservoir, and the interface energy includes what that gained; had the two crystals been their only source, with pure elements left over, the same cells would give −4.72 J/m², or less if those elements reacted in turn"]}, "run_times": ["structure search with the learned potential PET-MAD, 3 runs (196 to 254 atoms): 1,618 to 2,576 s each on 16 vCPUs (AMD EPYC).", "r²SCAN relaxation in our DFT code, 3 runs (196 to 254 atoms): 119 to 458 s each on 16 vCPUs (AMD EPYC, Intel Xeon).", "r²SCAN single point in our DFT code, 3 runs (196 to 254 atoms): 663 to 1,922 s each on 16 vCPUs (AMD EPYC, Intel Xeon)."]}